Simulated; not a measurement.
{"step": "CH3CHCH2* → CH3CCH2* + H*", "face": "γ-TiAl(110)", "about": "Part of a network of reactions for the thermal atomic layer deposition of TiAl on itself. The slab was cut from the crystal at rev-vdW-DF2's lattice (a = 2.808, c = 4.064 Å), and is 8.4 Å thick, with its lowest 57% of atoms held and Al outermost. Its indices are those of the usual four-atom cell, whose a is √2 times that one. In rev-vdW-DF2 it had the lowest surface energy, by only 1 to 3%, of 8 endings of 5 low-index faces that aren't polar, each in its smallest cell, at chemical potentials midway between those of the film's equilibria with its two neighbouring solids. In rev-vdW-DF2's tests of this slab with Cl, CO and an adatom, a finer k-mesh than the energies' moved an energy of adsorption by up to 0.02 eV (1.3%), a wider cell (where the site was the same) by 0.02 eV (1.4%), and more held layers by 0.09 eV (6.0%), where the percentages are of those energies' mean size. The film is taken to be this form of the crystal, though it may grow in another, or be amorphous. The clean slab has no moment in rev-vdW-DF2, but r²SCAN+rVV10 has a magnetic state that is 5 meV an atom lower, which isn't used.", "method": "Plane-wave PAW DFT in our DFT code. rev-vdW-DF2 made the structures and vibrations, from starts that learned potentials proposed, and r²SCAN+rVV10, optB88-vdW and RPBE are single points on those structures. optB88-vdW is close kin to rev-vdW-DF2, so their agreement shows little, and RPBE has no dispersion, so it binds large fragments too weakly. A star marks what is adsorbed. Each fragment is alone in its cell on a clean face, where a film that grows is crowded and rough. Energies are electronic, with no zero-point energy unless they say so. The slab is Al48Ti36, with its lowest 48 atoms held, in a cell of 1.37 nm² by 25 Å, with a dipole correction. Its k-mesh is 2×2 shifted for structures and 3×3 for energies, which are extrapolated from a Gaussian smearing of 0.2 eV. Each energy had a search for lower electronic states. rev-vdW-DF2's also tested for a magnet, and the other methods have spin only where it found one. Wavenumbers are with the slab held still, so by the reduced mass the stretch of a bond to one of its atoms is too low, by up to about half where that atom is much the lighter. Reactants and products are each at their lowest found, and apart, from runs that aren't among those timed here. Free molecules and solids were relaxed in rev-vdW-DF2 too, in cells and meshes of their own, and each method has one cutoff for them and the slab. Atoms count as bonded within 1.22 times the sum of their covalent radii plus 0.1 Å, and hollows of different stacking aren't told apart.", "search": "The learned potential PET-MAD began 18 scans and 40 guesses with the bonds half made, and refined the lowest, which it also tried at 24 other places. Another learned potential climbed from 32 copies of the lowest tops. DFT tried 2 of the lowest paths, and a lower one may exist. Moves between sites and conformers are taken to be faster than the step. One calculator jumped between all these structures, which is the likely cause of any warning on its trajectory's energy.", "known_errors": ["Against 15 barriers of small molecules on Ru, Rh, Ir and NiAl, derived from measurements (three are those of functionals that match molecular beams, one of them RPBE), the mean absolute error was 0.41 eV (46% of the mean size) in rev-vdW-DF2, 0.50 (55%) in r²SCAN+rVV10, 0.35 (39%) in optB88-vdW and 0.16 (18%) in RPBE. On average rev-vdW-DF2 put the 7 from the gas 0.56 eV (77%) too low, the 5 splittings on the surface 0.29 eV (31%) too low and the 3 recombinations 0.28 eV (22%) too high. In rev-vdW-DF2, 29 differences between them of over 0.2 eV (0.87 on average) were 58% off, and 86% had the right sign. So rev-vdW-DF2 missed our pass mark (0.2 eV and 25%, with differences under 50% off and 85% right in sign). RPBE met it. Trends between faces are barely tested. No measured case had a halogen, a precursor or a large ligand, or was on Mo or a silicide.", "A random 162 steps were searched again on PET-MAD alone, about three times as hard and from another seed. In rev-vdW-DF2 its top was over 0.1 eV lower (about 14% of a typical barrier) in 24, and that much higher in 11. Only 10 of the lower ones were converged saddles that lead to the products, and those were at most 0.5 eV lower.", "As a test of the program alone, VASP made r²SCAN+rVV10 single points on the same structures for 1099 steps of smaller fragments without spin. Its barriers differed from our DFT code's by a mean 0.004 eV (0.6% of their mean size), and by at most 0.03."], "outcome": "The top is a saddle that was converged on DFT's forces, with a negative curvature along its mode. DFT relaxations from its two sides gave the structures before and after it. Those could stop at 0.05 eV/Å, so either may be a shelf and no true minimum.", "top_above_the_reactants_eV": {"rev-vdW-DF2": 0.45, "r²SCAN+rVV10": 0.47, "optB88-vdW": 0.6, "RPBE": 1.09, "range": "0.64 eV, 98% of their mean size (0.15 eV without RPBE)"}, "top_above_the_free_molecule_eV": {"rev-vdW-DF2": 0.05, "r²SCAN+rVV10": 0.02, "optB88-vdW": 0.15, "RPBE": 1.17, "range": "1.15 eV, 331% of their mean size (0.13 eV without RPBE)", "signs": "too near zero to tell"}, "reaction_energy_eV": {"rev-vdW-DF2": -0.47, "r²SCAN+rVV10": -0.5, "optB88-vdW": -0.36, "RPBE": 0.21, "range": "0.71 eV, 184% of their mean size (0.14 eV without RPBE)", "signs": "differ, but only by RPBE's"}, "rates": {"about": "By transition-state theory, at kT/h over the highest in free energy of the top and the two sides, with no tunnelling, diffusion or count of equivalent paths. Where two fragments meet, a constant is per site, and is to be multiplied by both coverages. The adsorbate's atoms vibrate harmonically on a rigid slab, with imaginary modes and those under 50 cm⁻¹ raised to that, which understates the entropy of what is loosely bound.", "°C": [200, 300, 400], "forward": {"rev-vdW-DF2_zero_point_change_to_the_top_eV": -0.19, "rev-vdW-DF2_prefactor_over_the_top_at_300_°C_per_s": "4.0e+10", "log10_rate_constant_per_s": {"rev-vdW-DF2": [7.8, 8.3, 8.6], "r²SCAN+rVV10": [7.7, 8.2, 8.5], "optB88-vdW": [6.3, 7.1, 7.6], "RPBE": [1.1, 2.7, 3.9], "range": [6.7, 5.6, 4.7], "range_without_RPBE": [1.5, 1.2, 1.0]}}, "backward": {"rev-vdW-DF2_zero_point_change_to_the_top_eV": -0.02, "rev-vdW-DF2_prefactor_over_the_top_at_300_°C_per_s": "9.3e+12", "log10_rate_constant_per_s": {"rev-vdW-DF2": [3.2, 5.0, 6.2], "r²SCAN+rVV10": [2.8, 4.6, 5.9], "optB88-vdW": [2.9, 4.7, 5.9], "RPBE": [3.7, 5.4, 6.5], "range": [0.9, 0.8, 0.6], "range_without_RPBE": [0.4, 0.4, 0.3]}}, "from_the_gas": {"about": "Of an ideal gas that is trapped at every collision, and then either leaves or takes this step, on 15 sites a nm².", "collisions_per_site_and_s_at_10_Pa": [12000.0, 11000.0, 10000.0], "log10_chance_per_collision": {"rev-vdW-DF2": [-4.2, -4.3, -4.3], "r²SCAN+rVV10": [-3.9, -4.0, -4.1], "optB88-vdW": [-5.2, -5.2, -5.1], "RPBE": [-16.1, -14.1, -12.7], "range": [12.2, 10.1, 8.6], "range_without_RPBE": [1.3, 1.2, 1.0]}}}, "in_rev-vdW-DF2": {"apart": {"CH3CHCH2*": "no bond to the slab", "CH3CCH2*": "C to 1 Al and 2 Ti; H to 1 Ti; C to 2 Al and 1 Ti", "H*": "H to 1 Al and 2 Ti"}, "along_the_path": {"before": {"eV_against_the_top_on_the_structures_mesh": -0.23, "parting_C4–H5_Å": 1.16, "bonded": "C to 1 Al and 2 Ti; H to 1 Ti (×2); C to 1 Al and 1 Ti"}, "top": {"eV_against_the_top_on_the_structures_mesh": 0.0, "parting_C4–H5_Å": 1.51, "bonded": "C to 1 Al and 2 Ti; H to 1 Ti; C to 1 Al and 1 Ti; H to 1 Al and 1 Ti"}, "after": {"eV_against_the_top_on_the_structures_mesh": -0.88, "parting_C4–H5_Å": 2.54, "bonded": "C to 1 Al and 2 Ti; H to 1 Ti; C to 2 Al and 1 Ti; H to 1 Al and 2 Ti"}}, "at_the_top": {"bonds_to_the_slab_Å": {"C1–Al(s)": [2.15], "C1–Ti(s)": [2.38, 2.43], "H2–Ti(s)": [2.05], "C4–Al(s)": [2.05], "C4–Ti(s)": [2.29], "H5–Ti(s)": [1.81], "H5–Al(s)": [2.02]}, "own_bonds_Å": {"C1–H2": 1.15, "C1–H3": 1.13, "C1–C4": 1.47, "C4–C6": 1.52, "C6–H7": 1.11, "C6–H8": 1.1, "C6–H9": 1.1}, "bader_charge_e": -1.98, "bader_charges_e": {"C1": -0.75, "H2": -0.04, "H3": -0.03, "C4": -0.79, "H5": -0.37, "C6": 0.03, "H7": -0.01, "H8": 0.01, "H9": -0.02}, "work_function_eV": {"clean": 4.29, "with_it": 3.94}, "d_band_centre_of_the_bonded_atoms_when_clean_eV": 1.13, "largest_move_of_a_slab_atom_Å": 0.42, "wavenumbers_cm-1": "995i 145 154 223 258 304 319 432 495 682 770 881 997 1012 1050 1134 1155 1352 1367 1411 1429 1608 2392 2689 2870 2932 2982", "structure_Å": "C1 0.00 0.00 0.81; H2 -0.39 -1.08 0.80; H3 0.72 -0.02 1.68; C4 -1.08 0.97 1.05; H5 -0.77 2.33 0.45; C6 -1.15 1.58 2.45; H7 -0.17 2.02 2.73; H8 -1.40 0.81 3.19; H9 -1.90 2.38 2.53; Ti(s) -0.21 -1.31 -1.23; Ti(s) -0.33 1.42 -1.06; Al(s) 1.99 0.12 0.01; Al(s) -2.74 0.17 0.16; Al(s) -2.62 2.98 -0.07"}}, "notes": ["No barrier was sought between the gas and its adsorbed state."], "run_times": ["a search for a fragment's poses with the learned potential PET-MAD (93 atoms): 416 s on 16 vCPUs (AMD EPYC).", "a search for a step's saddles with the learned potential PET-MAD (93 atoms): 1,825 s on 16 vCPUs (AMD EPYC).", "rev-vdW-DF2 search for a saddle and its ends in our DFT code, with the learned potential PET-MAD choosing the steps (93 atoms): 1,113 s on 16 vCPUs (Intel Xeon).", "rev-vdW-DF2 relaxation of a slab in our DFT code (84 atoms): 24 s on 16 vCPUs (AMD EPYC).", "rev-vdW-DF2 single point on a slab in our DFT code, with a search for lower electronic states, 3 runs (84 to 93 atoms): 22 to 398 s each on 16 vCPUs (AMD EPYC).", "r²SCAN+rVV10 single point on a slab in our DFT code, with a search for lower electronic states, 2 runs (84 to 93 atoms): 85 to 141 s each on 16 vCPUs (AMD EPYC).", "optB88-vdW single point on a slab in our DFT code, with a search for lower electronic states, 2 runs (84 to 93 atoms): 35 to 79 s each on 16 vCPUs (AMD EPYC).", "RPBE single point on a slab in our DFT code, with a search for lower electronic states, 2 runs (84 to 93 atoms): 26 to 42 s each on 16 vCPUs (AMD EPYC).", "searches for saddles and their ends with a learned potential, and not DFT (93 atoms): 8 s on one shared H100.", "rev-vdW-DF2 force constants of an adsorbate by finite differences in our DFT code, 2 runs (93 atoms): 375 to 1,012 s each on 16 vCPUs (AMD EPYC, Intel Xeon)."]}